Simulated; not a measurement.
{"fragment": "RuCl", "formula": "RuCl", "covered_by": "C*, 6 in the cell, or 5.6 a nm²", "face": "RuAl(100)", "about": "Part of a network of reactions for the thermal atomic layer deposition of RuAl on itself. The slab was cut from the crystal at rev-vdW-DF2's lattice (a = 2.993 Å), and is 8.8 Å thick, with its lowest 57% of atoms held and Al outermost. In rev-vdW-DF2 it had the lowest surface energy of 8 endings of 5 low-index faces that aren't polar, each in its smallest cell, at chemical potentials midway between those of the film's equilibria with its two neighbouring solids. In rev-vdW-DF2's tests of this slab with Cl, CO and an adatom, a finer k-mesh than the energies' moved an energy of adsorption by up to 0.02 eV (0.9%), a wider cell (where the site was the same) by 0.02 eV (0.9%), and more held layers by 0.02 eV (1.2%), where the percentages are of those energies' mean size.", "method": "Plane-wave PAW DFT in our DFT code. rev-vdW-DF2 made the structures and vibrations, from starts that learned potentials proposed, and r²SCAN+rVV10, optB88-vdW and RPBE are single points on those structures. optB88-vdW is close kin to rev-vdW-DF2, so their agreement shows little. RPBE has no dispersion, so it binds large fragments too weakly, to the slab and to each other. A star marks what is adsorbed. Energies are electronic, with no zero-point energy unless they say so. PET-MAD ran with D3 dispersion. The slab is Al48Ru36, with its lowest 48 atoms held, in a cell of 1.07 nm² by 25 Å, with a dipole correction. Its k-mesh is 2×2 shifted for structures and 3×3 for energies, which are extrapolated from a Gaussian smearing of 0.2 eV. Each energy had a search for lower electronic states. rev-vdW-DF2's also tested for a magnet, and the other methods have spin only where it found one. In a bond or a structure the slab's atoms are marked (s) and the layer's (l), and z is from the slab's highest atom under the layer alone. Atoms count as bonded within 1.22 times the sum of their covalent radii plus 0.1 Å, and hollows of different stacking aren't told apart. Wavenumbers are with the slab held still, so by the reduced mass the stretch of a bond to one of its atoms is too low, by up to about half where that atom is much the lighter. The layer is held still too, so the stretch of a heavy atom's bond to one of its light atoms can be several times too low. The layer's copies are spectators, and whatever the equation names is added to them. Every structure has that same count, which stay whole on the slab but are arranged anew, and its energy is taken against the layer alone, as its own search arranged it, which needn't be the lowest way. What is added can squeeze the spectators into the rest of a small cell, which can cost more than on a wide face at this coverage. Only a metal atom that is added, bare or in a complex, may bond to spectators, and not if one of its ligands is their like. Any other bond to one counts as another species, and so as another step. Whether such a layer would form, or last at a process's temperature, isn't tested here.", "the_layer_alone_in_rev-vdW-DF2": {"copies_by_their_bonds": {"C to 4 Al and 1 Ru": 4, "C to 2 Al and 2 Ru": 2}, "copies_under_a_slab_atom": 2, "it_rebuilds_the_face": "It moves atoms of the slab by up to about 1.1 Å."}, "known_errors": ["Against 9 binding energies of H, O and small molecules on Ru, Rh and Ir, derived from measurements, the mean absolute error was 0.33 eV (29% of the mean size) in rev-vdW-DF2, 0.49 (43%) in r²SCAN+rVV10, 0.33 (29%) in optB88-vdW and 0.29 (25%) in RPBE. In rev-vdW-DF2, all of them were too strong. RPBE's error is mostly that of NH₃ and two alkanes, which it binds too weakly or not at all. In rev-vdW-DF2, 7 differences between them of over 0.2 eV (0.61 on average) were 25% off, and 100% had the right sign. So rev-vdW-DF2 missed our pass mark (0.2 eV and 25%, with differences under 50% off and 85% right in sign). Trends between faces are barely tested. No measured case had a halogen, a precursor or a large ligand, or was on Mo or a compound.", "In all 26 whole reactions that were checked against tabulated enthalpies (of metal halides, carbonyls and RuO₄), all four methods put the way from the gaseous precursor to the film too far uphill, by a mean 1.6 to 1.9 eV a molecule (47% to 57% of the mean size). Their spread doesn't show this error, and how it's shared among the steps is unknown.", "That check is of clean faces. Among spectators only two values were checked, water's binding among O on Ru and CO's barrier to burning among O on Rh (with 0.44 of a layer, against the measured 0.5), and the mean absolute error was 0.18 eV (20% of the mean size) in rev-vdW-DF2, 0.33 (37%) in r²SCAN+rVV10, 0.18 (21%) in optB88-vdW and 0.27 (30%) in RPBE. These are too few for a pass.", "A lower arrangement may exist. A fragment that is no step's reactant has seldom had such a start.", "Of 161 random states and tops on covered faces, a search twice as long from another seed found one lower by over 0.1 eV for 29 (18%), by 1.12 eV at most, and only a higher one for 25. It found one for 1 of the 2 that had none.", "In 14 random cases with no spin in the narrower cells, VASP's r²SCAN+rVV10 gave the saddles' heights over their two ends within 0.008 eV of this program's on average (1.0% of their mean size), and 0.04 eV at worst."], "search": "The learned potential PET-MAD relaxed 68 starts, and then 32 changes to the lowest. Some were set aside, as it broke up (1 start). Another learned potential relaxed the lowest again. DFT relaxed 2 of the proposed structures.", "reaction": "Ru(solid) + HCl(g) → RuCl* + 0.5 H2(g)", "its_energy_eV": {"covered": {"rev-vdW-DF2": -1.33, "r²SCAN+rVV10": -1.6, "optB88-vdW": -1.32, "RPBE": -1.16, "range": "0.44 eV, 33% of their mean size (0.28 eV without RPBE)", "signs": "agree"}, "clean": {"rev-vdW-DF2": -0.46, "r²SCAN+rVV10": -0.24, "optB88-vdW": -0.67, "RPBE": -0.66}}, "rise_from_the_clean_face_eV": {"rev-vdW-DF2": -0.87, "r²SCAN+rVV10": -1.36, "optB88-vdW": -0.65, "RPBE": -0.5, "range": "0.86 eV, 102% of their mean size (0.71 eV without RPBE)", "signs": "agree"}, "in_rev-vdW-DF2": {"bonded": "Ru to 4 Al and 1 Ru; Cl to 1 Al; Ru to a spectator's C", "bonded_on_the_clean_face": "Ru to 4 Al and 1 Ru", "bonds_to_the_slab_Å": {"Ru1–Al(s)": [2.56, 2.59, 2.6, 2.65], "Ru1–Ru(s)": [2.8], "Cl2–Al(s)": [2.4]}, "own_bonds_Å": {"Ru1–Cl2": 2.45}, "bader_charge_e": -1.4, "bader_charges_e": {"Ru1": -0.68, "Cl2": -0.72}, "work_function_eV": {"the_layer_alone": 4.41, "with_it": 4.59}, "to_the_nearest_spectators_Å": ["Ru1–C(l) 1.88", "Cl2–C(l) 4.17", "Ru1–C(l) 4.21"], "structure_Å": "Ru1 0.00 0.00 0.54; Cl2 -0.24 2.19 1.62; Ru(s) 0.14 0.12 -2.25; Al(s) -0.15 2.22 -0.78; Al(s) -2.32 -0.05 -0.63; Al(s) 1.20 -2.05 -0.40; Al(s) 2.24 0.49 -0.78; C(l) -0.62 -1.17 -0.79; C(l) -3.67 2.40 -0.75; C(l) -4.08 -0.82 -0.07"}, "notes_on_the_results": {"doubts": ["RuCl*, with the layer, moves an atom of the slab by about 1.17 Å, so it doesn't simply lie on the face as that was cut."]}, "run_times": ["a search for a fragment's layers with the learned potential PET-MAD (98 atoms): 721 s on 16 vCPUs (AMD EPYC).", "anneals by molecular dynamics, and relaxations with a learned potential, and not DFT (90 atoms): 89 s on one shared H100.", "relaxations with a learned potential, and not DFT, 2 runs (90 to 92 atoms): 1 to 2 s each on one shared H100.", "rev-vdW-DF2 relaxation of a slab in our DFT code, 6 runs (90 to 92 atoms): 45 to 155 s each on 16 vCPUs (AMD EPYC, Intel Xeon).", "rev-vdW-DF2 single point on a slab in our DFT code, with a search for lower electronic states, 4 runs (90 to 92 atoms): 26 to 405 s each on 16 vCPUs (AMD EPYC, Intel Xeon).", "a search for a fragment's poses with the learned potential PET-MAD (86 atoms): 131 s on 16 vCPUs (AMD EPYC).", "a search for a fragment's poses among spectators with the learned potential PET-MAD (92 atoms): 353 s on 16 vCPUs (Intel Xeon).", "r²SCAN+rVV10 single point on a slab in our DFT code, with a search for lower electronic states, 2 runs (90 to 92 atoms): 129 to 130 s each on 16 vCPUs (AMD EPYC, Intel Xeon).", "optB88-vdW single point on a slab in our DFT code, with a search for lower electronic states, 2 runs (90 to 92 atoms): 59 to 95 s each on 16 vCPUs (Intel Xeon).", "RPBE single point on a slab in our DFT code, with a search for lower electronic states, 2 runs (90 to 92 atoms): 36 to 56 s each on 16 vCPUs (AMD EPYC, Intel Xeon).", "rev-vdW-DF2 force constants of an adsorbate by finite differences in our DFT code (92 atoms): 209 s on 16 vCPUs (Intel Xeon)."]}